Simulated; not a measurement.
{"formula": "RhPd6Zn5", "space_group": "Cmmm", "property": "electric field gradients and quadrupole couplings", "method": {"name": "r²SCAN", "program": "our DFT code", "known_error": "In our tests on 74 crystals, 83 quadrupole couplings of various elements lay typically 10% from the measured ones, and within 25% four times in five, though small ones can be far off."}, "notes": ["The gradients are for atoms at rest. Vzz is the tensor's principal value of largest size. A coupling is the size of eQVzz/h, for the isotope's tabulated quadrupole moment Q (Stone, IAEA, INDC(NDS)-0833, 2021). A site's number counts its element's sites in the structure's order."], "caution": "Some of these results are doubtful; see the notes after them.", "values": {"sites": {"Rh": {"Vzz_1e21_V_per_m2": 1.95, "asymmetry": 0.11}, "Pd1": {"Vzz_1e21_V_per_m2": -2.48, "asymmetry": 0.15, "isotope": "105Pd", "quadrupole_coupling_size_MHz": 39.6, "highest_NQR_line_MHz": 11.8}, "Pd2": {"Vzz_1e21_V_per_m2": 4.66, "asymmetry": 0.45, "isotope": "105Pd", "quadrupole_coupling_size_MHz": 74.4, "highest_NQR_line_MHz": 21.5}, "Zn1": {"Vzz_1e21_V_per_m2": 2.75, "asymmetry": 0.43, "Vzz_axis": "along b", "isotope": "67Zn", "quadrupole_coupling_size_MHz": 8.11, "highest_NQR_line_MHz": 2.35}, "Zn2": {"Vzz_1e21_V_per_m2": 0.75, "asymmetry": 0.06, "Vzz_axis": "along b", "isotope": "67Zn", "quadrupole_coupling_size_MHz": 2.21, "highest_NQR_line_MHz": 0.662}, "Zn3": {"Vzz_1e21_V_per_m2": 1.5, "asymmetry": 0.21, "Vzz_axis": "along a", "isotope": "67Zn", "quadrupole_coupling_size_MHz": 4.43, "highest_NQR_line_MHz": 1.32}}}, "structure": {"cell": {"a": 4.064, "b": 12.245, "c": 6.796}, "sites": [["Rh", "2a", 0, 0, 0], ["Pd", "4l", 0, 0.5, 0.2687], ["Pd", "8n", 0, 0.17, 0.2541], ["Zn", "2d", 0, 0, 0.5], ["Zn", "4i", 0, 0.3458, 0], ["Zn", "4j", 0, 0.3331, 0.5]], "relaxed_in": "r²SCAN", "starting_structure": "a calculated one from the Alexandria database"}, "ground_state": {"method": "r²SCAN", "program": "our DFT code", "energy_above_hull_meV_per_atom": 63, "magnetic_order": "none"}, "notes_on_the_results": {"notes": ["The gradient at Pd1 and Pd2 is what is left of large parts that cancel. In our repeats of gradients over 0.3 × 10²¹ V/m² that passed our other checks, our DFT code's and VASP's sizes differed by over a quarter at 3 of 36 sites of Pd and 12 of 55 of Pt.", "At Rh, Pd1 and Pd2, a coarser mesh of k-points may change the gradient by up to a quarter, or by 0.04 × 10²¹ V/m² where it is small."]}, "run_times": {"this_property": ["Our DFT code, r²SCAN single point with electric field gradients (12 atoms, 1,120 k-points): 21 s on 16 vCPUs (AMD EPYC).", "Our DFT code, r²SCAN single point with electric field gradients (12 atoms, 480 k-points): 34 s on 4 vCPUs (AMD EPYC).", "Together these used 7.9 vCPU-minutes."]}}